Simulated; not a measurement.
{"formula": "ZrPt4Al3", "space_group": "R-3m", "property": "Bader charges", "method": {"name": "r²SCAN, with Bader's analysis of the density", "program": "our DFT code", "known_error": "In our tests on over 100 crystals, our DFT code's and VASP's mean charges of an element differed by 0.01 e in the median, and by about 0.3 e at most, in perchlorates, where our DFT code's match a calculation with all the electrons."}, "notes": ["Sites are numbered by element in the order of the structure's list, and are given only where an element's atoms differ by 0.05 e or more.", "A Bader charge is not an oxidation state: in a salt it's usually smaller, and in an alloy it also counts how the atoms share the space.", "Our own script averages the atoms' charges, and gives any maximum of the density on a bond between two like atoms of a non-metal or metalloid to those atoms.", "Electrons between the atoms, as in an electride, count as an atom's unless the density has a maximum there.", "The values leave out spin–orbit coupling."], "values": {"mean_charges_e": {"Zr": 1.87, "Pt": -2.08, "Al": 2.15}, "charges_of_unlike_sites_e": {"Pt1": -1.74, "Pt2": -2.42, "Al1": 2.25, "Al2": 2.1}, "mean_basin_volumes_Å3": {"Zr": 13.6, "Pt": 24.3, "Al": 5.1}}, "structure": {"cell": {"a": 4.252, "c": 24.195}, "sites": [["Zr", "3a", 0, 0, 0], ["Pt", "6c", 0, 0, 0.1322], ["Pt", "6c", 0, 0, 0.3971], ["Al", "3b", 0, 0, 0.5], ["Al", "6c", 0, 0, 0.247]], "relaxed_in": "r²SCAN", "starting_structure": "a calculated one from the Alexandria database"}, "ground_state": {"method": "r²SCAN", "program": "our DFT code", "energy_above_hull_meV_per_atom": 87, "magnetic_order": "none"}, "run_times": {"this_property": ["Our DFT code, r²SCAN single point with Bader charges (8 atoms, 722 k-points): 20 s on 4 vCPUs (AMD EPYC)."]}}